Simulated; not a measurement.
{"formula": "CaCoF6", "space_group": "R-3", "property": "electric field gradients and quadrupole couplings", "method": {"name": "r²SCAN+U (U = 2.3 eV on Co)", "program": "dft", "known_error": "In our tests on 74 crystals, none a known magnet or with a U, 83 quadrupole couplings lay typically 10% from the measured ones, but small ones can be far off, and in four salts with nearly degenerate d orbitals Fe's Mössbauer splittings were mostly 1.6 to 3 times too large."}, "notes": ["The gradients are for atoms at rest. Vzz is the tensor's principal value of largest size. A coupling is the size of eQVzz/h, for the isotope's tabulated quadrupole moment Q (Stone, IAEA, INDC(NDS)-0833, 2021).", "The gradients are those of the magnetic state, whose order, uneven filling of the orbitals or slight distortion can give a site a gradient or an asymmetry that the structure's symmetry forbids. Where it makes a site's atoms differ, the largest is given. An NQR line leaves out the hyperfine field of that order, which would split it.", "The remaining notes are on the crystal's structure and ground state.", "In our tests on five chlorides and bromides, the gap in r²SCAN with a U was up to 1.5 eV too narrow. We have tested no fluoride, whose gap may be several eV too narrow.", "r²SCAN+U can choose the wrong magnetic order, or give one to a crystal that really has none."], "caution": "The crystal's structure or ground state is in some doubt; see the notes after the results.", "structure": {"cell": {"a": 5.105, "c": 13.934}, "sites": [["Ca", "3a", 0, 0, 0], ["Co", "3b", 0, 0, 0.5], ["F", "18f", -0.0097, 0.2807, 0.5737]], "relaxed_in": "r²SCAN+U (U = 2.3 eV on Co)", "starting_structure": "a calculated one from the Materials Project"}, "values": {"sites": {"Ca": {"Vzz_1e21_V_per_m2": -0.21, "asymmetry": 0.0, "isotope": "43Ca", "quadrupole_coupling_size_MHz": 0.205, "highest_NQR_line_MHz": 0.044}, "Co": {"Vzz_1e21_V_per_m2": 14.4, "asymmetry": 0.0, "Vzz_axis": "along c", "isotope": "59Co", "quadrupole_coupling_size_MHz": 147, "highest_NQR_line_MHz": 31.4}, "F": {"Vzz_1e21_V_per_m2": 18.5, "asymmetry": 0.07}}}, "ground_state": {"method": "r²SCAN+U", "program": "dft", "energy_above_hull_meV_per_atom": 0, "magnetic_order": "ferromagnetic", "kind_of_order_is_decided_in_this_method": false}, "notes_on_the_results": {"notes": ["By Löwdin's projections, Co's d orbitals hold 6.80 electrons, and dxy + dx²−y² − (dxz + dyz)/2 − dz² is +0.45, with z along the axis of Vzz. These counts move charge from anions to cations, so they compare only between sites with like neighbours, and to about 0.03 electron. A positive imbalance makes Vzz more positive, but uneven p orbitals, which aren't counted, often outweigh it.", "The remaining notes are on the crystal's structure and ground state.", "The magnetic order is undecided, since the lowest states are too close to rank with confidence.", "The gap depends on the order: in r²SCAN+U and on the same k-points, another state, with opposed spins and no net moment, has a gap that is 0.14 eV wider.", "The electrons with a U may settle in several states, and this is the lowest that a search found in this cell."]}, "run_times": {"this_property": ["r²SCAN+U single point with electric field gradients (8 atoms, 8×8×8 k-mesh, spin-polarised): 38 s on 4 vCPUs (AMD EPYC).", "r²SCAN+U single point (8 atoms, 8×8×8 k-mesh, spin-polarised): 36 s on 4 vCPUs (AMD EPYC).", "Together these used 4.9 vCPU-minutes."]}}